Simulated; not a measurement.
{"formula": "Y5GeSe4", "space_group": "I4/m", "property": "relaxed structure and formation energy", "method": {"name": "r²SCAN", "program": "dft", "known_error": "On compounds other than oxides and halides in our tests, it missed measured formation enthalpies by 0.06 eV per atom and volumes by 1.6% on average. Its competing phases and elements may have used one too. Put on one zero, their energies agreed within 0.13 meV per atom in nine of ten, but about one magnetic run in fifty ended in another state."}, "notes": ["A learned potential took the relaxation's first steps, and DFT finished it. No distortion of lower symmetry was looked for, except any that an order of spins or orbitals brings, so the crystal may be unstable against one.", "The hull is built from a list of measured and predicted phases of these elements, in the same method. Most of those were relaxed by a learned potential and then loosely by DFT, which in a few left the potential's cell as it was.", "In our tests the cohesive energies of 22 transition metals missed by 0.4 eV per atom on average, and a compound carries its elements' errors in proportion.", "The states at the Fermi level are averaged over about 0.1 eV.", "A label such as Y1 counts that element's sites, in the structure's order.", "The formation energy is relative to hcp Y (ferromagnetic in r²SCAN, unlike the real metal; the moments lower that metal by about 40 meV per Y atom), diamond Ge and trigonal Se.", "Our list of phases has no other structure of this formula, so none was compared."], "values": {"formation_energy_eV_per_atom": -1.911, "energy_above_hull_meV_per_atom": 0, "cohesive_energy_eV_per_atom": 5.37, "band_gap_eV": 0.0, "states_at_fermi_level_per_eV_per_atom": 0.39, "unenhanced_sommerfeld_coefficient_mJ_per_K2_per_mol_of_atoms": 0.92, "density_g_per_cm3": 5.69, "volume_Å3_per_atom": 24.32, "magnetic_order": "none", "dimensions_of_bonding": 3, "is_polar": false, "nearest_neighbours_Å": {"Y–Ge": 2.81, "Y–Se": 2.89}, "neighbours": {"Y1": "2 Ge at 2.89 Å and 4 Se at 2.92 Å", "Y2": "1 Ge at 2.81 Å and 5 Se (3 at 2.89, 1 at 2.92 and 1 at 2.96 Å)", "Ge": "6 Y (4 at 2.81 and 2 at 2.89 Å) [octahedron]", "Se": "6 Y (3 at 2.89, 2 at 2.92 and 1 at 2.96 Å)"}, "shortest_distances_of_other_pairs_Å": {"Y–Y": 3.97}, "lowest_mixture_of_other_formulas": [{"formula": "Y6GeSe5", "space_group": "C2/m", "share_of_atoms": 0.6, "formation_energy_eV_per_atom": -1.931, "structure_is_from": "Alexandria"}, {"formula": "Y4GeSe3", "space_group": "I4/mmm", "share_of_atoms": 0.4, "formation_energy_eV_per_atom": -1.881, "structure_is_from": "Alexandria"}], "energy_above_that_mixture_meV_per_atom": 0}, "structure": {"cell": {"a": 9.171, "c": 5.784}, "sites": [["Y", "2a", 0, 0, 0], ["Y", "8h", 0.2096, 0.4022, 0], ["Ge", "2b", 0, 0, 0.5], ["Se", "8h", 0.0975, 0.6973, 0]], "relaxed_in": "r²SCAN", "before_relaxation": {"source": "a calculated one from the Alexandria database", "space_group": "I4/m", "cell": {"a": 9.208, "c": 5.79}, "sites": [["Y", "2a", 0, 0, 0], ["Y", "8h", 0.2088, 0.4018, 0], ["Ge", "2b", 0, 0, 0.5], ["Se", "8h", 0.0976, 0.6976, 0]]}}, "notes_on_the_results": {"notes": ["Through its 4 Se, Y1 shares edges with 4 Y, and corners with 12 Y (Y–Se–Y 88 to 177°). Through its 5 Se, Y2 shares edges with 8 Y, and corners with 9 Y (Y–Se–Y 86 to 179°). That count leaves out Ge.", "The relaxed crystal is itself among the listed phases, one from Alexandria.", "No lower state came from starting with parallel spins."]}, "run_times": {"relaxation_and_ground_state": ["The learned potential PET-MAD, first guess at the structure, which DFT may not use (10 atoms): 12 s on 4 vCPUs (AMD EPYC).", "r²SCAN single point, 5 runs (10 atoms): from 10 s (45 k-points, spin-polarised) to 20 s (360 k-points) on 4 vCPUs (AMD EPYC), summing to 76 s.", "r²SCAN relaxation (10 atoms, 160 k-points, 4 steps): 8 s on 16 vCPUs (AMD EPYC).", "r²SCAN single point with band energies (10 atoms, 180 k-points, bands at 125 k-points): 12 s on 16 vCPUs (AMD EPYC).", "Together these used 11 vCPU-minutes."]}}